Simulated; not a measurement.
{"formula": "YAgSe2", "space_group": "P2_12_12_1", "property": "point defect", "of": {"defect": "Se vacancy", "site": ["Se", "4a", 0.2305, 0.5905, 0.7262]}, "method": {"name": "DD-RSH-CAM supercell at one k-point, with the atoms held where r²SCAN left them after a search in PBEsol, and corrected for its size", "program": "VASP 6.6.1, with our DFT code for the band gap and the permittivities, and pydefect 0.10.1 for the correction", "known_error": "Seven anion vacancies' levels were 0.2 eV from measured ones on average."}, "notes": ["Only the nearest neighbours are listed, so longer bonds may be left out.", "The remaining notes are on the crystal's structure and ground state.", "A real form can lie above another if it is made at high pressure or temperature. DFT can also misrank two forms, as r²SCAN puts rutile above anatase, and hcp Co above bcc.", "r²SCAN puts Cu's and Ag's filled d levels too high, so such a compound's gap is typically 0.6 to 1.1 eV too narrow, and can close."], "caution": "Some of these results are doubtful; see the notes after them.", "values": {"host_band_gap_eV": 2.32, "stable_charges": [2, 0], "further_charges_may_be_stable": true, "transition_levels": [{"charges": "+2/0", "above_valence_band_eV": 1.12, "below_conduction_band_eV": 1.21}]}, "structure": {"cell": {"a": 4.243, "b": 6.821, "c": 13.787}, "sites": [["Ag", "4a", 0.005, 0.2051, 0.3743], ["Y", "4a", 0.2302, 0.7055, 0.3725], ["Se", "4a", 0.2305, 0.5905, 0.7262], ["Se", "4a", 0.2349, 0.991, 0.5258]], "relaxed_in": "r²SCAN", "starting_structure": "a calculated one from the Materials Project"}, "ground_state": {"method": "r²SCAN", "program": "our DFT code", "energy_above_hull_meV_per_atom": 10, "magnetic_order": "none"}, "notes_on_the_results": {"notes": ["Charges from +2 to 0 were calculated, in a supercell of 64 atoms whose images lie 10.9 Å apart. There, at one mean-value k-point, away from Γ, VASP relaxed seven defect structures with PBEsol, and then, with r²SCAN, the best at each charge that the defect held. A relaxation stops, often at its first step in the second functional, once it is predicted to gain under 4 meV more in the first or 8 meV in the second, and that gain is counted. One that runs out of steps may have up to 50 meV left. The size correction (after Kumagai and Oba) uses a static permittivity of 14.6 to 17.3 by axis. Of two sites it is on the one that is lowest at a charge of +2, by 0.17 eV in PBEsol. Its other charges were started only there, and on another site its levels may differ.", "VASP then ran DD-RSH-CAM on two of the defect's structures and on the perfect cell, with the atoms held. Those are the states that were stable in r²SCAN or might become so, and the hybrid hasn't tested any other charge. The valence-band top is the perfect cell's highest level, moved by r²SCAN's step from its k-point to the true top, and the gap of 2.3 eV is DD-RSH-CAM's by our DFT code. DD-RSH-CAM's share of exact exchange falls from 100% at short range to 13% at long range, which is the inverse of the crystal's electronic permittivity, and is half way between at 0.4 Å.", "As the Fermi level rises through the gap, the defect's charge seems to go from +2 to 0. (+2/0) lies 1.12 eV above the valence-band top and 1.21 eV below the conduction-band bottom. It takes more than one electron at once (negative U), and there the charge +1 lies 1.01 eV higher by a hydrogen-like estimate. No negative state was found to be stable in the gap.", "Counting from the valence-band top, the study from r²SCAN's energies, in HSE06's gap of 2.1 eV, has (+2/0) at 0.70 eV. That puts (+2/0) 1.35 eV below HSE06's conduction-band bottom.", "At a charge of +2, one Ag atom nearby moves 1.5 Å away from the site, and then has 4 Se at 2.68 to 2.71 Å and 2 Ag at 2.96 to 3.14 Å, while one other Ag atom moves 1.0 Å away from the site. At a charge of 0, one Ag atom nearby moves 1.6 Å towards the site, and then has 2 Ag at 2.72 to 3.28 Å, 2 Se at 2.98 to 3.09 Å and 3 Y at 3.15 to 3.38 Å, while one other Ag atom moves 1.4 Å towards the site.", "No run was made at a negative charge, since the search stops where PBEsol shows no level of the defect's own for more electrons, so such a state isn't ruled out.", "The study in r²SCAN has these doubts, which the hybrid hasn't tested. A separate search, for the crystal's doping limits, found this defect lower, with a formation energy at the valence-band top of 6.33 eV at a charge of −2, though perhaps on another site. So a stable charge or a level may be missing or wrong here.", "The remaining notes are on the crystal's structure and ground state.", "The crystal lies 10 meV per atom above another structure of this formula, one built by analogy with a form of YAgTe₂, in space group P-42_1m."]}, "run_times": {"this_property": ["Our DFT code, r²SCAN DFPT permittivity and Born charges with their ground state (16 atoms, 48 k-points, further k-points of its own for the field's response): 81 s on 16 vCPUs (AMD EPYC).", "Our DFT code, RPA@r²SCAN dielectric matrix at one q-point with its ground state (16 atoms, 2 k-points, 1,664 empty bands, 150 eV screening cutoff): 60 s on 16 vCPUs (AMD EPYC).", "Our DFT code, DD-RSH-CAM single point (16 atoms, 24 k-points): 3.5 min on 16 vCPUs (AMD EPYC).", "Our DFT code, DD-RSH-CAM's screened stand-in single point with band energies (16 atoms, 24 k-points, bands at 2 k-points): 4.1 min on 16 vCPUs (AMD EPYC).", "Our DFT code, r²SCAN single point (16 atoms, 24 k-points): 18 s on 4 vCPUs (AMD EPYC).", "Our DFT code, HSE06 single point with band energies (16 atoms, 24 k-points, bands at 2 k-points): 3.4 min on 16 vCPUs (AMD EPYC).", "Our DFT code, r²SCAN single point with band energies (16 atoms, 64 k-points, bands at 4 k-points): 32 s on 4 vCPUs (AMD EPYC).", "Our DFT code, r²SCAN DFPT Γ-point phonons, permittivity and Born charges with their ground state (16 atoms, 48 k-points, further k-points of its own for the field's response): 3.0 min on 16 vCPUs (AMD EPYC).", "pydefect, finite-size charge corrections, 7 runs: 2 to 3 s each on 4 vCPUs (AMD EPYC), summing to 16 s.", "Its runs, timed or not, include those on the perfect crystal, and the semilocal search for the defect's structures."]}}